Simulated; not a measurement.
{"formula": "FrK5F6", "space_group": "C2/m", "property": "band gap", "method": {"name": "HSE06, without phonons or spin–orbit coupling, but for the values that name the coupling", "program": "dft"}, "notes": ["The change that spin–orbit coupling makes to the gap is from HSE06 made self-consistent with it.", "Coordinates of k are in the reciprocal axes of the conventional cell.", "The remaining notes are on the crystal's structure and ground state.", "Nearly all the compounds of Fr from which the hull is built are copies of like elements' compounds, so a missing competing phase is likelier than usual."], "values": {"band_gap_eV": 7.49, "gap_type": "indirect, but nearly direct", "valence_top_at": "zone-boundary point k = (0, 1, 0.5)", "conduction_bottom_at": "Γ", "least_direct_gap_eV": 7.5, "least_direct_gap_at": "Γ", "band_gap_with_spin_orbit_eV": 7.2, "gap_type_with_spin_orbit": "direct, or nearly so", "least_direct_gap_with_spin_orbit_eV": 7.2}, "structure": {"cell": {"a": 6.731, "b": 11.629, "c": 6.705, "beta": 109.72}, "sites": [["Fr", "2a", 0, 0, 0], ["K", "2d", 0, 0.5, 0.5], ["K", "4g", 0, 0.3331, 0], ["K", "4h", 0, 0.1654, 0.5], ["F", "4i", 0.2694, 0, 0.7349], ["F", "8j", 0.2326, 0.32, 0.7408]], "relaxed_in": "r²SCAN", "starting_structure": "a guess, made by putting other elements into another crystal's structure, with its cell estimated from like compounds, by learned potentials and a fit to DFT's volumes"}, "ground_state": {"method": "r²SCAN", "program": "dft", "energy_above_hull_meV_per_atom": 28, "band_gap_eV": 6.28, "band_gap_with_spin_orbit_eV": 6.08, "magnetic_order": "none"}, "notes_on_the_results": {"on_the_method": {"known_error": "In our tests on 19 halides to which it gave over 6 eV, HSE06 was 2 eV narrower than the measured gap on average."}}, "run_times": {"this_property": ["HSE06 single point with band energies, 2 runs (12 atoms, 3×3×3 k-mesh): 17 s (bands at 5 k-points) and 17 s (bands at 2 k-points) on 16 vCPUs (Intel Xeon).", "HSE06+SOC single point with band energies (12 atoms, 3×3×3 k-mesh, bands at 2 k-points): 8.2 min on 32 vCPUs (Intel Xeon).", "Together these used 4.5 vCPU-hours."]}}